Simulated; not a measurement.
{"formula": "LiEu2Fe2N3", "space_group": "C2/c", "property": "magnetic moments under pressure", "method": {"name": "r²SCAN, from cells of slightly less and more volume with the shape and atoms relaxed, at 0 K", "program": "dft", "known_error": "In our tests of r²SCAN on three strongly magnetic metals, the net moment's fall with pressure was within 12% of the measured one in two of them, but three times too small in YFe₂, and in 29 crystals whose d ln m/d ln V was 1 or more, another meta-GGA found no magnetic order in half, and typically differed by a factor of two in the rest."}, "notes": ["The remaining notes are on the crystal's structure and ground state.", "r²SCAN can make the volume of a compound of divalent Eu 5% too small. It also binds trivalent Eu too weakly, by about 0.6 eV for each Eu atom beyond its usual error, in our test against measurement.", "r²SCAN can give a metal moments that are too large, or that the real one lacks, and can choose the wrong order."], "caution": "The crystal's structure or ground state is in some doubt; see the notes after the results.", "structure": {"cell": {"a": 6.435, "b": 11.075, "c": 6.419, "beta": 93.31}, "sites": [["Li", "4e", 0, 0.1871, 0.25], ["Eu", "8f", 0.2436, 0.0672, 0.9041], ["Fe", "8f", 0.1277, 0.2972, 0.6069], ["N", "4e", 0, 0.5794, 0.25], ["N", "8f", 0.1388, 0.1343, 0.523]], "relaxed_in": "r²SCAN", "starting_structure": "a guess, made by putting other elements into another crystal's structure, and relaxing or resizing it with learned potentials"}, "values": {"log_moment_slope_with_log_volume": 0.28, "hydrostatic_bulk_modulus_GPa": 85.2}, "ground_state": {"method": "r²SCAN", "program": "dft", "energy_above_hull_meV_per_atom": 0, "magnetic_order": "ferrimagnetic", "kind_of_order_is_decided_in_this_method": false}, "notes_on_the_results": {"notes": ["With 2% less and more volume (steps of 0.02 in ln V), and the shape and atoms relaxed, in the same magnetic order, the pressure changes by +1.78 and −1.62 GPa, which is a bulk modulus of 85.2 GPa. Each 1% of volume changes a by 0.33%, b by 0.29% and c by 0.37%, and the angles too.", "The integral of the spin density's size, which is 2.46 μB per atom, changes by −0.56% when squeezed and by +0.54% when stretched, so d ln m/d ln V is 0.28. The net moment doesn't change.", "The remaining notes are on the crystal's structure and ground state.", "The magnetic order is undecided, since the lowest states are too close to rank with confidence.", "In its magnetic order, a distortion shifts atoms by up to 0.02 Å, which is averaged out in the structure that is given.", "r²SCAN puts europium's filled 4f states too high, which often closes a gap, and then makes its magnetic order unreliable. In that functional the crystal's electrons nearly fill whole bands, so the real one may well be a semiconductor."]}, "run_times": {"this_property": ["r²SCAN relaxation in a fixed cell, 7 runs (16 atoms, 384 k-points, spin-polarised): from 2.3 min (3 steps) to 9.7 min (5 steps) on 16 vCPUs (Intel Xeon), summing to 32 min."]}}